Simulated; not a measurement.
{"formula": "CdGa2S4", "space_group": "I-4", "property": "relaxed structure and ground state", "method": {"name": "r²SCAN0", "program": "dft", "in_general": "The crystal is relaxed with density functional theory in a plane-wave PAW code, using r²SCAN0, a hybrid of r²SCAN with a quarter of exact exchange, with spin. DFT starts from a learned potential's guess (PET-MAD or PET-OMat) where that lies near the starting structure, and from the starting structure too where the guess goes far. A few collinear magnetic orders are tried wherever a moment survives, and the relaxation keeps the starting symmetry unless such an order lowers it. All this is at 0 K, for perfectly ordered crystals, without zero-point energy, spin–orbit coupling, a Hubbard U or long-range dispersion forces. Here r²SCAN relaxes each crystal first and searches its magnetic orders. r²SCAN0 then relaxes it again on a coarser k-mesh, and its energy is corrected to the usual mesh by the change that r²SCAN shows between the two. In HSE06, where we tested it, that leaves an error of about 2 meV per atom in an insulator, and up to 20 in a metal. Where both functionals give a crystal no moments and a gap of over 0.15 eV, and r²SCAN shows that the coarser mesh displaces its structure, that is corrected in the same way."}, "values": {"volume_Å3_per_atom": 22.69, "density_g_per_cm3": 3.97, "formation_energy_eV_per_atom": -0.921, "band_gap_eV": 4.33, "least_direct_gap_eV": 4.33, "magnetic_order": "none"}, "structure": {"cell": {"a": 5.589, "c": 10.172}, "sites": [["Cd", "2a", 0, 0, 0], ["Ga", "2b", 0, 0, 0.5], ["Ga", "2c", 0, 0.5, 0.25], ["S", "8g", 0.2346, 0.2253, 0.6346]], "relaxed_in": "r²SCAN0", "starting_structure": "a measured one from the Crystallography Open Database", "before_relaxation": {"space_group": "I-4", "cell": {"a": 5.576, "c": 10.074}, "sites": [["Cd", "2a", 0, 0, 0], ["Ga", "2b", 0, 0, 0.5], ["Ga", "2c", 0, 0.5, 0.25], ["S", "8g", 0.23, 0.24, 0.64]]}}, "measured": ["Measured at an unlisted temperature: a = 5.576 Å and c = 10.074 Å (Hahn et al., Zeitschrift für anorganische und allgemeine Chemie 279, 241, 1955; COD 1537372). The relaxed volume is 1.4% larger. In the measured cell, the relaxed fractional coordinates put every atom within 0.11 Å of its measured place."], "notes_on_the_results": {"notes": ["Relaxed CdGa₂S₄: space group I-4, 7 atoms in the primitive cell, 22.69 Å³ per atom, 3.97 g/cm³", "Neighbours: Cd has 4 S at 2.54 Å [CdS₄ tetrahedron, angles 107 to 115°]. Ga1 has 4 S at 2.28 Å [GaS₄ tetrahedron]. Ga2 has 4 S at 2.27 Å [GaS₄ tetrahedron, angles 105 to 118°]. S has 2 Ga at 2.27 and 2.28 Å (112° apart) and 1 Cd at 2.54 Å. The shortest Cd–Ga distance is 3.78 Å and Ga–Ga 3.78 Å.", "Formation energy: −0.921 eV per atom, from hcp Cd (space group P6_3/mmc), α-Ga (space group Cmce) and orthorhombic S₈ (space group Fddd).", "Magnetism: no moments.", "r²SCAN had relaxed the crystal to 22.84 Å³ per atom.", "Band gap (r²SCAN0): 4.33 eV, direct, at Γ. On this structure r²SCAN's gap is 2.77 eV, and direct."]}, "run_times": {"this_calculation": ["r²SCAN single point, 4 runs (7 atoms): from 6 s to 17 s (both of those: 245 k-points) on 4 vCPUs, summing to 47 s.", "r²SCAN relaxation (7 atoms, 4×4×4 k-mesh, 4 steps): 9 s on 4 vCPUs (Intel Xeon).", "r²SCAN0 relaxation (7 atoms, 32 k-points, 4 steps): 15 s on 16 vCPUs (AMD EPYC).", "r²SCAN single point with band energies, 2 runs (7 atoms, 4×4×4 k-mesh): 7 s (bands at 18 k-points) and 24 s (bands at 80 k-points) on 4 vCPUs (AMD EPYC).", "r²SCAN0 single point with band energies (7 atoms, 4×4×4 k-mesh, bands at 2 k-points): 23 s on 16 vCPUs (AMD EPYC).", "Together these used 16 vCPU-minutes."]}}